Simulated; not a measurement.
{"formula": "AgMnO3", "space_group": "P-1", "property": "band gap", "method": {"name": "HSE06, without phonons or spin–orbit coupling", "program": "dft", "known_error": "In our tests on 44 magnetic insulators of 3d metals, HSE06 missed the measured gap, mostly an edge of absorption, by 0.7 eV on average, and was usually too wide."}, "notes": ["The least direct gap is taken within one spin.", "HSE06 can hold up moments and open a false gap in a compound that is really a metal, as many with one d electron or a mixed valence are.", "Coordinates of k are in the reciprocal axes of the conventional cell.", "The remaining notes are on the crystal's structure and ground state.", "r²SCAN+U can choose the wrong magnetic order, or give one to a crystal that really has none."], "caution": "The crystal's structure or ground state is in some doubt; see the notes after the results.", "values": {"band_gap_eV": 0.85, "gap_type": "indirect", "valence_top_at": "zone-boundary point k = (0.5, 0.5, 0)", "conduction_bottom_at": "zone-boundary point k = (0, 0.5, 0)", "least_direct_gap_eV": 1.05, "least_direct_gap_at": "zone-boundary point k = (0, 0.5, 0)", "sizes_of_the_largest_moments_within_atomic_spheres_μB": {"Mn": 2.6, "Ag": 0.46, "O": 0.22}}, "structure": {"cell": {"a": 4.948, "b": 5.055, "c": 5.566, "alpha": 68.43, "beta": 87.64, "gamma": 61.58}, "sites": [["Ag", "2i", 0.1511, 0.2227, 0.4394], ["Mn", "2i", 0.3398, 0.8199, 0.0158], ["O", "2i", 0.0392, 0.0099, 0.215], ["O", "2i", 0.3207, 0.2258, 0.8038], ["O", "2i", 0.4287, 0.3858, 0.2054]], "relaxed_in": "r²SCAN+U (U = 1.7 eV on Mn)", "starting_structure": "a calculated one from the Open Quantum Materials Database"}, "ground_state": {"method": "r²SCAN+U", "program": "dft", "energy_above_hull_meV_per_atom": 45, "band_gap_eV": 0.0, "magnetic_order": "ferrimagnetic"}, "notes_on_the_results": {"notes": ["Both edges belong to the majority spin.", "The structure was relaxed as a metal's, since r²SCAN+U leaves it no gap.", "The remaining notes are on the crystal's structure and ground state.", "The crystal's relaxation began in space group R-3 with 10 atoms in the primitive cell, and didn't keep that symmetry.", "The crystal comes out as a metal with its U, which suits insulators: a U favours moments, and an order of charges or orbitals that would open a gap can be missed."]}, "run_times": {"this_property": ["HSE06 single point with band energies, 3 runs (10 atoms, 180 k-points, spin-polarised): from 59 s (bands at 7 k-points) to 1.8 min (bands at 6 k-points) on 16 vCPUs, summing to 4.5 min.", "PBEsol+U single point, 6 runs (10 atoms, 3×3×3 k-mesh, spin-polarised): 6 to 8 s each on 4 vCPUs (Intel Xeon), summing to 44 s.", "PBEsol+U search for the lowest filling of the orbitals (10 atoms, 3×3×3 k-mesh, spin-polarised, light settings): 8 s on 4 vCPUs (Intel Xeon).", "Together these used 75 vCPU-minutes."]}}